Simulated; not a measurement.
{"formula": "Y3CoIn3Si2", "space_group": "P-62m", "property": "magnetic ground state among collinear orders", "method": {"name": "r²SCAN", "program": "dft", "known_error": "On metals of V to Ni other than oxides and halides in our tests, it told rightly whether a magnet has a net moment or is an antiferromagnet in 82 of 96, made strong magnets' net moments 14% too large on average, and gave moments to 13 of 22 that have no magnetic order. Its competing phases and elements may have used any of our builds. Put on one zero, their energies agreed within 0.13 meV per atom in nine of ten, but about one magnetic run in fifty ended in another state."}, "notes": ["The moments are spins alone, and a site's is that within a sphere whose radius is about 0.4 of its atom's shortest bond.", "r²SCAN puts the magnetic metals Cr, Fe and Co too low in energy beside many of their compounds, so one that has been made can seem unstable, most of all where that element is among its competing phases.", "Plain r²SCAN's moments in the antiferromagnetic metals that we tested were about right where the measured ones are large, but 1 to 2 μB too high where those are about 2 μB or less. Plain r²SCAN also gives moments, small or large, to many metals that have no magnetic order."], "caution": "Some of these results are doubtful; see the notes after them.", "structure": {"cell": {"a": 7.199, "c": 4.23}, "sites": [["Y", "3f", 0.4023, 0, 0], ["Co", "1a", 0, 0, 0], ["In", "3g", 0.7566, 0, 0.5], ["Si", "2d", "1/3", "2/3", 0.5]], "relaxed_in": "r²SCAN", "starting_structure": "a calculated one from the Alexandria database"}, "values": {"magnetic_order": "antiferromagnetic", "kind_of_order_is_decided_in_this_method": true, "net_moment_μB_per_formula_unit": 0.0, "site_moments_μB": {"Y": [0.03, -0.03], "Co": [1.09, -1.09]}, "list_of_orders": [{"order": "the ground state's order (spins opposed in all of the Co–Co pairs at 4.23 Å and none at 7.18 Å)", "energy_meV_per_magnetic_atom": -37}, {"order": "spins opposed in all of the Co–Co pairs at 4.23 Å and 2/3 at 7.18 Å", "energy_meV_per_magnetic_atom": -23}, {"order": "no moments", "energy_meV_per_magnetic_atom": 0}]}, "ground_state": {"method": "r²SCAN", "program": "dft", "energy_above_hull_meV_per_atom": 106}, "notes_on_the_results": {"notes": ["By their coarse meshes of k-points, the list's energies can be several meV off.", "Spins are opposed in all of the Co–Co pairs at 4.23 Å. The spins form alternating (001) layers, 4.2 Å apart. Only some starts reach its moments, and DFT often gives such a metal moments that the real one lacks, so this one's may not be real.", "This is the lowest state found from seven collinear starts. The list's distances and energies, per Co, are from rougher runs with fewer k-points, on the structure relaxed from parallel spins. With the two compared states relaxed and with the full k-points, this state lies 39 meV per Co below the state without moments."]}}